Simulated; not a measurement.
{"formula": "InTaSe2", "space_group": "P-6m2", "property": "electron–phonon coupling and superconductivity", "method": {"name": "An attempt at harmonic phonons and their coupling to the electrons by linear response in r²SCAN, without spin–orbit coupling", "program": "dft", "known_error": "In our tests, several metals that have been made had an imaginary phonon in PBEsol, and of the 48 that didn't, three had one in r²SCAN."}, "structure": {"cell": {"a": 3.435, "c": 9.345}, "sites": [["In", "1a", 0, 0, 0], ["Ta", "1d", "1/3", "2/3", 0.5], ["Se", "2g", 0, 0, 0.3225]], "relaxed_in": "r²SCAN", "starting_structure": "a calculated one from the Materials Project"}, "values": {"electron_phonon_coupling_lambda": null, "superconducting_temperature_K": null}, "ground_state": {"method": "r²SCAN", "program": "dft", "energy_above_hull_meV_per_atom": 0, "magnetic_order": "none"}, "notes_on_the_results": {"notes": ["No value is given. In r²SCAN it has an imaginary harmonic phonon, of 3.6i meV at q = (0.5, 0, 0) in the reciprocal axes of the cell that is given. The crystal may distort, or be held by its atoms' own motion, or the functional may be wrong. A mode this small can also come from too few k-points. In that phonon, In has 100% of the atoms' mean square displacement. That displacement is 100% in the plane of a and b. Of the mean square motion between In and its nearest neighbours (Se), nearly all is across the bonds. The run stops at the first phonon past about 2.5i meV, so any that it hadn't reached may be more strongly imaginary. Spin–orbit coupling is left out, which may matter with Ta."]}, "run_times": {"this_property": ["r²SCAN single point (4 atoms, 147 k-points): 6 s on 4 vCPUs (AMD EPYC).", "r²SCAN relaxation, 2 runs (4 atoms): 10 s (484 k-points, 5 steps) and 19 s (2,527 k-points, 3 steps) on 4 vCPUs.", "r²SCAN DFPT electron–phonon coupling with its ground state, Boltzmann resistivity and Eliashberg equations, stopped early after an imaginary phonon (4 atoms, 256 k-points, 32-point q-mesh): 11 min on 16 vCPUs (AMD EPYC).", "Together these used 2.9 vCPU-hours."]}}